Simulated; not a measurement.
{"material": "Ca4Pd4Si3", "space_group": "C2/c (15)", "method": "Plane-wave PAW DFT in our DFT code, on a perfect, fully ordered crystal, which may really be disordered, or stable only at another pressure or temperature. The main method, r²SCAN, relaxed it at 0 K within its space group, and searched its primitive cell for a lower electronic or magnetic state. Its Fermi surface is in r²SCAN, PBEsol, LAK (the meta-GGA of Lebeda, Aschebrock and Kümmel), HSE06 and r²SCAN with spin–orbit coupling, all from that structure and any moments, with no further search. Spin–orbit coupling is left out unless it's named. The interpolated bands were cut into sheets at a row of energies, for a thermal mean at 295 K, and Chambers's formula was summed over the electrons' semiclassical orbits on them, without magnetic breakdown. Except in any section on phonons, the scattering isn't calculated. Every state is assumed to have either the same mean free path λ or the same relaxation time, whose size then cancels from the weak-field Hall coefficient. In r²SCAN, PBEsol, LAK, HSE06 and r²SCAN with spin–orbit coupling the sheets are the program's coarser ones, since the run with the usual ones failed. The Hall tensors for assumed scattering in r²SCAN, PBEsol, LAK, HSE06 and r²SCAN with spin–orbit coupling, at 295 K, and any bands' parts of them, come instead from further runs, in which our own code summed the weak-field limit of Chambers's formula over the sheets' triangles, with no orbits. Those sheets were cut at the usual accuracy.", "definitions": "The Hall tensor R is that of E = (R B) × J, and is negative for electrons. Its mean is a third of its trace. The Hall density is 1/|eR|, from that mean, and counts the carriers only for a single round pocket. ρλ is the resistivity times an equal path, and its mean is that of the mean conductivity. The Hall mobility is the size of the mean R over the mean resistivity, so in an anisotropic metal it mixes directions. It's left out where the anisotropy is extreme, or puts it above the mobility for every choice of axes. The ballistic conductance is per area of the named plane. x lies along a, y in the plane of a and b, and z at right angles to both.", "tests": "Our tests, as shares of a Hall tensor's largest component (or of 0.5e-10 m³/C, if that is more), for assumed scattering: in the main method, finer meshes and sheets moved about 4,000 metals' tensors at 0 K by a median 0.3%, about one in 100 by over 10%, and the worst by 56%. Our own sum over the triangles stands in for the orbits where the usual sheets failed, where ρλ differs over tenfold between directions, or where the tensors at 0 and 295 K lie very far apart. In PBEsol, VASP with BoltzTraP2 repeated 131 cells of up to 8 atoms within a median 2.5% for equal paths and 5% for equal times, though a tenth were over about 20% off, and the worst 73%. The finer settings moved the mean transverse magnetoresistance at 100 T nm by a median 0.3% of itself and up to 20%, where it's over 0.001%. HSE06's k-mesh is twice as coarse as the others', and neither it nor the phonons' meshes were tested.", "lab_check": "Our Hall coefficients missed their lab check, which was fixed beforehand for equal paths. In 15 nonmagnetic compounds at room temperature, two of them silicides and none an aluminide, the main method's differed from the measured ones by a median 59%, with one sign wrong, and 5 of 14 elements' signs were wrong too. For equal times the compounds' differed by 57%, with no sign wrong. With the phonons' own scattering they differed by 39%, with no sign wrong, in the 14 that gave a value. Most of the measurements are of films or were read off figures, and three doubtful ones were left out. Other studies of three of our worst misses, which we looked for only afterwards, differ from those used by up to tenfold and lie nearer to ours, so these figures may overstate our errors up to twofold.", "doubts": ["Some of these results are doubtful; see the notes after them."], "with_the_phonons'_scattering": "Its phonons weren't calculated, so its stability is unchecked too.", "Hall_coefficient_at_295_K_for_assumed_scattering_1e-10_m3_C": {"r²SCAN": {"equal_mean_free_paths": {"xx": -3.01, "xz": 1.51, "yy": 9.58, "zx": 2.09, "zz": 1.3, "mean": 2.62}, "equal_relaxation_times": {"xx": -3.14, "xz": -1.43, "yy": 9.15, "zx": 0.657, "zz": 4.51, "mean": 3.51}}, "PBEsol": {"equal_mean_free_paths": {"xx": -3.42, "xz": 1.28, "yy": 7.27, "zx": 2.13, "zz": 1.52, "mean": 1.79}, "equal_relaxation_times": {"xx": -3.85, "xz": -2.88, "yy": 7.24, "zx": -0.105, "zz": 4.61, "mean": 2.67}}, "LAK": {"equal_mean_free_paths": {"xx": -3.4, "xz": 2.0, "yy": 9.54, "zx": 2.59, "zz": 1.59, "mean": 2.58}, "equal_relaxation_times": {"xx": -3.03, "xz": -0.52, "yy": 8.65, "zx": 1.22, "zz": 4.73, "mean": 3.45}}, "HSE06": {"equal_mean_free_paths": {"xx": -4.58, "xz": 1.3, "yy": 12.7, "zx": 2.29, "zz": 2.31, "mean": 3.49}, "equal_relaxation_times": {"xx": -4.5, "xz": -1.82, "yy": 10.8, "zx": 0.519, "zz": 6.03, "mean": 4.1}}, "r²SCAN with spin–orbit coupling": {"equal_mean_free_paths": {"xx": -2.85, "xz": 1.59, "yy": 9.85, "zx": 2.06, "zz": 1.1, "mean": 2.7}, "equal_relaxation_times": {"xx": -3.13, "xz": -1.62, "yy": 9.28, "zx": 0.595, "zz": 4.66, "mean": 3.6}}}, "its_mean_for_equal_paths": {"sign": "All 5 methods with a value have it positive, though they share that assumption.", "range_across_methods_1e-10_m3_C": 1.7, "as_percent_of_their_mean_size": 64.0}, "from_that_mean": {"r²SCAN": {"sign": "as of holes", "Hall_density_1e22_per_cm3": 2.38, "Hall_density_per_atom": 0.472, "Hall_mobility_for_each_nm_of_path_cm2_V_s": 0.899}, "PBEsol": {"sign": "as of holes", "Hall_density_1e22_per_cm3": 3.49, "Hall_density_per_atom": 0.693, "Hall_mobility_for_each_nm_of_path_cm2_V_s": 0.618}, "LAK": {"sign": "as of holes", "Hall_density_1e22_per_cm3": 2.42, "Hall_density_per_atom": 0.481, "Hall_mobility_for_each_nm_of_path_cm2_V_s": 0.891}, "HSE06": {"sign": "as of holes", "Hall_density_1e22_per_cm3": 1.79, "Hall_density_per_atom": 0.355, "Hall_mobility_for_each_nm_of_path_cm2_V_s": 1.12}, "r²SCAN with spin–orbit coupling": {"sign": "as of holes", "Hall_density_1e22_per_cm3": 2.31, "Hall_density_per_atom": 0.459, "Hall_mobility_for_each_nm_of_path_cm2_V_s": 0.903}}, "by_band_in_r²SCAN_for_equal_paths": {"about": "The bands near the Fermi level, upwards in energy, but for those with next to no part. Two that a screw axis sticks together on a face of the zone count as one.", "bands": [{"percent_of_the_conductivity": 0.4, "part_of_the_mean_Hall_coefficient_1e-10_m3_C": 0.379}, {"percent_of_the_conductivity": 51.4, "part_of_the_mean_Hall_coefficient_1e-10_m3_C": 12.9}, {"percent_of_the_conductivity": 44.2, "part_of_the_mean_Hall_coefficient_1e-10_m3_C": -8.99}, {"percent_of_the_conductivity": 4.1, "part_of_the_mean_Hall_coefficient_1e-10_m3_C": -1.64}]}, "magnetoresistance": {"about": "The rise of the resistivity in a field, in % and to no finer than 0.001, for equal paths. It depends only on the field times the path. A mean is over fields and currents along x, y and z. These values have no lab check.", "transverse_mean": {"r²SCAN": {"100 T nm": 5.1, "1000 T nm": 120.0}, "PBEsol": {"100 T nm": 5.4, "1000 T nm": 120.0}, "LAK": {"100 T nm": 5.0, "1000 T nm": 110.0}, "HSE06": {"100 T nm": 5.1, "1000 T nm": 120.0}, "r²SCAN with spin–orbit coupling": {"100 T nm": 4.9, "1000 T nm": 120.0}}, "longitudinal_mean": {"r²SCAN": {"100 T nm": 2.9, "1000 T nm": 49.0}, "PBEsol": {"100 T nm": 3.1, "1000 T nm": 49.0}, "LAK": {"100 T nm": 2.9, "1000 T nm": 50.0}, "HSE06": {"100 T nm": 2.9, "1000 T nm": 48.0}, "r²SCAN with spin–orbit coupling": {"100 T nm": 2.7, "1000 T nm": 48.0}}, "in_r²SCAN_at_100_T_nm": {"field along x": {"current along x": 2.0, "current along y": 5.9, "current along z": 5.2}, "field along y": {"current along x": 4.1, "current along y": 3.7, "current along z": 6.9}, "field along z": {"current along x": 3.3, "current along y": 5.1, "current along z": 3.0}}}, "Fermi_surface": {"r²SCAN": {"rho_lambda_1e-16_ohm_m2": {"xx": 24.5, "xz": 6.52, "yy": 38.7, "zx": 6.52, "zz": 31.4, "mean": 29.2}, "mean_speed_1e5_m_s": 4.2, "ballistic_conductance_1e15_S_m2": {"(001)": 0.247, "(100)": 0.269, "(010)": 0.214, "(110)": 0.216, "(101)": 0.237, "(011)": 0.238, "(111)": 0.228}}, "PBEsol": {"rho_lambda_1e-16_ohm_m2": {"xx": 24.6, "xz": 7.14, "yy": 38.6, "zx": 7.14, "zz": 31.4, "mean": 28.9}, "mean_speed_1e5_m_s": 3.92, "ballistic_conductance_1e15_S_m2": {"(001)": 0.249, "(100)": 0.267, "(010)": 0.216, "(110)": 0.216, "(101)": 0.236, "(011)": 0.24, "(111)": 0.229}}, "LAK": {"rho_lambda_1e-16_ohm_m2": {"xx": 24.5, "xz": 5.57, "yy": 38.4, "zx": 5.57, "zz": 29.8, "mean": 28.9}, "mean_speed_1e5_m_s": 4.29, "ballistic_conductance_1e15_S_m2": {"(001)": 0.256, "(100)": 0.271, "(010)": 0.214, "(110)": 0.217, "(101)": 0.248, "(011)": 0.242, "(111)": 0.233}}, "HSE06": {"rho_lambda_1e-16_ohm_m2": {"xx": 26.4, "xz": 5.75, "yy": 40.9, "zx": 5.75, "zz": 32.5, "mean": 31.3}, "mean_speed_1e5_m_s": 4.84, "ballistic_conductance_1e15_S_m2": {"(001)": 0.235, "(100)": 0.252, "(010)": 0.2, "(110)": 0.202, "(101)": 0.228, "(011)": 0.224, "(111)": 0.216}}, "r²SCAN with spin–orbit coupling": {"rho_lambda_1e-16_ohm_m2": {"xx": 25.0, "xz": 6.88, "yy": 39.8, "zx": 6.88, "zz": 32.6, "mean": 29.9}, "mean_speed_1e5_m_s": 4.11, "ballistic_conductance_1e15_S_m2": {"(001)": 0.239, "(100)": 0.263, "(010)": 0.208, "(110)": 0.21, "(101)": 0.229, "(011)": 0.231, "(111)": 0.221}}}, "at_0_K": {"Hall_coefficient_1e-10_m3_C": {"r²SCAN": {"equal_mean_free_paths": {"xx": -1.22, "xz": 1.85, "yy": 15.0, "zx": 2.17, "zz": 2.51, "mean": 5.44}, "equal_relaxation_times": {"xx": -3.07, "xz": -1.36, "yy": 10.7, "zx": 0.756, "zz": 4.76, "mean": 4.12}}}, "largest_change_of_a_component_with_finer_meshes_and_sheets_in_r²SCAN": {"equal_mean_free_paths": {"1e-10_m3_C": 0.032, "percent_of_the_largest_component": 0.2}, "equal_relaxation_times": {"1e-10_m3_C": 0.009, "percent_of_the_largest_component": 0.1}}}, "copper_calculated_likewise": {"Hall_coefficient_at_295_K_1e-10_m3_C": {"with_the_phonons'_scattering": {"r²SCAN": -0.399, "PBEsol": -0.389, "RPBE": -0.477}, "equal_mean_free_paths": {"r²SCAN": -0.357, "PBEsol": -0.358, "LAK": -0.35, "HSE06": -0.375}, "equal_relaxation_times": {"r²SCAN": -0.452, "PBEsol": -0.453, "LAK": -0.444, "HSE06": -0.472}}, "transverse_magnetoresistance_at_100_T_nm_percent": {"r²SCAN": 0.027, "PBEsol": 0.027, "LAK": 0.027, "HSE06": 0.028}}, "structure_in_r²SCAN": {"conventional_cell": {"lengths_A": [20.8508, 5.6766, 7.8247], "angles_deg": [90.0, 109.33, 90.0]}, "primitive_vectors_A": [[10.4254, -2.8383, 0.0], [10.4254, 2.8383, 0.0], [-2.5905, 0.0, 7.3835]], "fractional_sites": [["Ca", 0.9343, 0.201, 0.1738], ["Ca", 0.799, 0.0657, 0.3262], ["Ca", 0.0657, 0.799, 0.8262], ["Ca", 0.201, 0.9343, 0.6738], ["Ca", 0.7943, 0.5447, 0.9071], ["Ca", 0.4553, 0.2057, 0.5929], ["Ca", 0.2057, 0.4553, 0.0929], ["Ca", 0.5447, 0.7943, 0.4071], ["Pd", 0.6974, 0.4258, 0.5245], ["Pd", 0.5742, 0.3026, 0.9755], ["Pd", 0.3026, 0.5742, 0.4755], ["Pd", 0.4258, 0.6974, 0.0245], ["Pd", 0.0852, 0.3581, 0.3209], ["Pd", 0.6419, 0.9148, 0.1791], ["Pd", 0.9148, 0.6419, 0.6791], ["Pd", 0.3581, 0.0852, 0.8209], ["Si", 0.3836, 0.6164, 0.25], ["Si", 0.6164, 0.3836, 0.75], ["Si", 0.0393, 0.3048, 0.5671], ["Si", 0.6952, 0.9607, 0.9329], ["Si", 0.9607, 0.6952, 0.4329], ["Si", 0.3048, 0.0393, 0.0671]]}, "notes_on_the_results": {"doubts": ["In HSE06 the program warned of a possible lower state, with a gap or unpaired spins, though true metals can get that warning too. None was searched for.", "In r²SCAN its bands' parts of the mean Hall coefficient for equal paths nearly cancel, so unequal scattering could change even its sign."]}, "run_times": ["r²SCAN relaxation of the crystal, with a search for lower electronic states, in our DFT code (22 atoms): 1,729 s on 32 vCPUs (AMD EPYC 9755).", "r²SCAN Fermi sheets at 295 K, with their orbits in a magnetic field, in our DFT code, in which at least one calculation stopped for want of memory: 301 s on 16 vCPUs (AMD EPYC).", "r²SCAN Fermi sheets at 295 K, with their orbits in a magnetic field, in our DFT code (22 atoms): 264 s on 16 vCPUs (AMD EPYC).", "r²SCAN Fermi sheets at 0 K, with their orbits in a magnetic field, in our DFT code, 2 runs (22 atoms): 141 to 283 s each on 16 vCPUs (AMD EPYC).", "PBEsol Fermi sheets at 295 K, with their orbits in a magnetic field, in our DFT code, in which at least one calculation stopped for want of memory: 526 s on 16 vCPUs (Intel Xeon).", "PBEsol Fermi sheets at 295 K, with their orbits in a magnetic field, in our DFT code (22 atoms): 201 s on 16 vCPUs (AMD EPYC).", "LAK Fermi sheets at 295 K, with their orbits in a magnetic field, in our DFT code, in which at least one calculation stopped for want of memory: 438 s on 16 vCPUs (Intel Xeon).", "LAK Fermi sheets at 295 K, with their orbits in a magnetic field, in our DFT code (22 atoms): 235 s on 16 vCPUs (Intel Xeon).", "HSE06 Fermi sheets at 295 K, with their orbits in a magnetic field, in our DFT code, in which at least one calculation stopped for want of memory: 1,563 s on 16 vCPUs (Intel Xeon).", "HSE06 Fermi sheets at 295 K, with their orbits in a magnetic field, in our DFT code (22 atoms): 386 s on 16 vCPUs (Intel Xeon).", "r²SCAN with spin–orbit coupling Fermi sheets at 295 K, with their orbits in a magnetic field, in our DFT code, in which at least one calculation stopped for want of memory, 2 runs: 215 to 282 s each on 16 vCPUs (AMD EPYC, Intel Xeon).", "r²SCAN with spin–orbit coupling Fermi sheets at 295 K, with their orbits in a magnetic field, in our DFT code (22 atoms): 250 s on 32 vCPUs (AMD EPYC).", "r²SCAN Fermi sheets at 295 K, for the sum over their triangles, in our DFT code (22 atoms): 2,268 s on 16 vCPUs (Intel Xeon).", "PBEsol Fermi sheets at 295 K, for the sum over their triangles, in our DFT code (22 atoms): 1,953 s on 16 vCPUs (Intel Xeon).", "LAK Fermi sheets at 295 K, for the sum over their triangles, in our DFT code (22 atoms): 1,590 s on 16 vCPUs (AMD EPYC).", "HSE06 Fermi sheets at 295 K, for the sum over their triangles, in our DFT code (22 atoms): 5,320 s on 16 vCPUs (Intel Xeon).", "r²SCAN with spin–orbit coupling Fermi sheets at 295 K, for the sum over their triangles, in our DFT code, in which at least one calculation stopped for want of memory: 194 s on 16 vCPUs (AMD EPYC).", "r²SCAN with spin–orbit coupling Fermi sheets at 295 K, for the sum over their triangles, in our DFT code, in which at least one calculation stopped for want of memory (22 atoms): 353 s on 32 vCPUs (AMD EPYC).", "r²SCAN with spin–orbit coupling Fermi sheets at 295 K, for the sum over their triangles, in our DFT code (22 atoms): 2,831 s on 32 vCPUs (AMD EPYC)."]}